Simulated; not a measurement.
{"formula": "Ti2Ag", "space_group": "I4/mmm", "property": "lattice thermal conductivity", "of": {"temperature_K": 600}, "method": {"name": "the phonons' Boltzmann equation with three-phonon, four-phonon and isotope scattering but none by electrons, and wave-like tunnelling between branches, on forces from r²SCAN", "program": "The DFT code, phono3py 4.13 and FourPhonon 1.3, with our own scripts for the force constants", "known_error": "In our test on six metals, against the lattice's part in published calculations that have the electrons' scattering, three came within 15% and three were about 2 to 4 times too high, and four carbides and nitrides that we checked for their high values were 4 to 9 times too high."}, "notes": ["The conductivity is a mean over directions, for the perfect lattice as it is at 0 K, whether or not that survives to this temperature.", "The force constants were fitted to the forces in 88 randomly displaced supercells, without the long-range forces of Born charges, which need a gap.", "In r²SCAN the crystal has no gap, or one of under 0.1 eV. Heat that electrons carry, which is most of a good metal's, is left out, and so is their scattering of phonons. In our test, InAs, InSb and black phosphorus, whose calculated gaps are under 0.1 eV, came within 13% of their measured conductivities. Cu, TiC and θ-TaN came within 15% of the lattice's part in published calculations that have that scattering, but W was 4 times as high. Al was about 2 to 3.5 times as high as published even without it.", "The strongest bonds set the cubic forces' share, which says little of a loosely held atom.", "The carriers' medians are weighted by the heat that each mode carries, and that of the free path needn't be the product of the other two. These medians follow whichever modes still carry the heat, so more scattering can raise them.", "The carriers' speed along a direction is only its part that way, and the figures that name no direction are of the mean.", "Branches are counted from the lowest at each wavevector.", "The phonons' mesh has 6,250 wavevectors, and a listed mode's share of the heat is that of all its equivalent wavevectors together. The modes nearest Γ also stand for the longer waves that the mesh misses, so their shares, and those of the lowest frequencies, depend on the mesh.", "Tunnelling between branches is in the conductivity, and is left out of the shares of the heat and of the medians. Tunnelling isn't calculated again for any figure in grains, with one isotope or without four-phonon scattering.", "The grains' walls are taken to scatter every phonon.", "The heat capacity and the diffusivity too are the vibrations' alone.", "The supercells' electrons are smeared by 0.2 eV, which weakens any anomaly that comes from the Fermi surface.", "Wavevectors q are in the reciprocal axes of the conventional cell."], "structure": {"cell": {"a": 2.936, "c": 11.888}, "sites": [["Ti", "4e", 0, 0, 0.3284], ["Ag", "2a", 0, 0, 0]], "relaxed_in": "r²SCAN", "starting_structure": "a calculated one from the Materials Project"}, "values": {"conductivity_W_per_m_K": 4.5, "conductivity_by_axis_W_per_m_K": {"a": 5.5, "b": 5.5, "c": 2.6}, "isotopically_pure_conductivity_W_per_m_K": 4.6, "conductivity_in_100_nm_grains_W_per_m_K": 3.8, "lattice_thermal_diffusivity_mm2_per_s": 1.9, "isochoric_heat_capacity_MJ_per_m3_K": 2.38, "heat_carriers": {"median_free_path_nm": 5.4, "median_speed_km_per_s": 2.8, "median_lifetime_ps": 2.4, "percent_of_heat_capacity_that_carries_half_the_heat": 5.3}, "heat_carriers_along_the_best_direction": {"median_speed_km_per_s": 2.1, "median_lifetime_ps": 1.7, "percent_of_heat_capacity_that_carries_half_the_heat": 4.6}, "heat_carriers_along_the_worst_direction": {"median_speed_km_per_s": 2.4, "median_lifetime_ps": 5.2, "percent_of_heat_capacity_that_carries_half_the_heat": 0.44}, "frequency_below_which_heat_is_carried_cm-1": {"50%": 81, "90%": 217}, "percent_of_heat_by_frequency_cm-1": {"0 to 25": 8, "25 to 50": 20, "50 to 75": 18, "75 to 100": 11, "100 to 125": 6, "125 to 150": 5, "150 to 175": 7, "175 to 200": 9, "200 to 225": 7, "225 to 250": 5, "over 250": 3}, "percent_of_heat_by_branch": {"1": 20, "2": 19, "3": 24, "4": 10, "5": 11, "6": 9, "7 to 9": 9}, "modes_that_carry_the_most_heat": [{"branch": 3, "at": "q = (1/25, 0, 0)", "equivalent_wavevectors": 4, "frequency_cm-1": 25, "speed_km_per_s": 5.4, "lifetime_ps": 56, "percent_of_heat": 3.2}, {"branch": 3, "at": "q = (0, 0, 1/5)", "equivalent_wavevectors": 2, "frequency_cm-1": 26, "speed_km_per_s": 4.6, "lifetime_ps": 91, "percent_of_heat": 2.6}, {"branch": 3, "at": "q = (1/25, 1/25, 0)", "equivalent_wavevectors": 4, "frequency_cm-1": 30, "speed_km_per_s": 4.6, "lifetime_ps": 43, "percent_of_heat": 1.6}, {"branch": 3, "at": "q = (1/25, 1/25, 1/5)", "equivalent_wavevectors": 8, "frequency_cm-1": 46, "speed_km_per_s": 5.2, "lifetime_ps": 12, "percent_of_heat": 1.1}, {"branch": 3, "at": "q = (1/25, 0, 1/5)", "equivalent_wavevectors": 8, "frequency_cm-1": 41, "speed_km_per_s": 5.5, "lifetime_ps": 8.3, "percent_of_heat": 1.0}, {"branch": 1, "at": "q = (2/25, 1/25, 1/5)", "equivalent_wavevectors": 16, "frequency_cm-1": 26, "speed_km_per_s": 3.2, "lifetime_ps": 16, "percent_of_heat": 1.0}, {"branch": 3, "at": "q = (2/25, 1/25, 1/5)", "equivalent_wavevectors": 16, "frequency_cm-1": 62, "speed_km_per_s": 4.8, "lifetime_ps": 7.1, "percent_of_heat": 0.9}, {"branch": 3, "at": "q = (2/25, 1/25, 0)", "equivalent_wavevectors": 8, "frequency_cm-1": 50, "speed_km_per_s": 4.7, "lifetime_ps": 14, "percent_of_heat": 0.9}], "heat_capacity_weighted_anharmonic_linewidth_percent_of_frequency": 3.0, "cubic_forces_at_classical_thermal_displacements_percent_of_harmonic": 19, "four_phonon_percent_of_heat_carrying_phonons_scattering": 14, "tunnelling_percent_of_conductivity": 3}, "ground_state": {"method": "r²SCAN", "program": "dft", "energy_above_hull_meV_per_atom": 0, "magnetic_order": "none"}, "notes_on_the_results": {"notes": ["The conductivity would be 25% higher without four-phonon scattering, and 4% lower in the relaxation-time approximation.", "Our own correction for the longest sound waves, which phono3py's mesh samples poorly, gives 6% of the conductivity.", "A separate calculation of its harmonic spectrum, by frozen waves, found no imaginary mode at its own wavevectors."]}, "run_times": {"this_property": ["Drawing of randomly displaced supercells: 1 s on 4 vCPUs (Intel Xeon).", "r²SCAN single point, 88 runs: from 12 s (24 atoms, 40 k-points) to 2.5 min (30 atoms, 108 k-points) on 16 vCPUs, summing to 54 min.", "r²SCAN single point, 4 runs (18 atoms, 54 k-points): 52 to 76 s each on 4 vCPUs (Intel Xeon), summing to 4.5 min.", "phono3py and FourPhonon, phonon Boltzmann transport with three-phonon scattering and randomly sampled four-phonon processes, after a fit of force constants to given forces (3 atoms, 6,250 three-phonon q-points): 8.2 min on 16 vCPUs (AMD EPYC).", "Together these used 17 vCPU-hours."]}}